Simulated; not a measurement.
{"formula": "LaAgMgTe3", "space_group": "P2_1/m", "property": "relaxed structure and formation energy", "method": {"name": "r²SCAN+rVV10", "program": "dft", "known_error": "On compounds with a large volume per atom in our tests, it missed measured formation enthalpies by 0.06 eV per atom and volumes by 1.7% on average. Its competing phases and elements may have used any of our builds. Put on one zero, their energies agreed within 0.13 meV per atom in nine of ten, but about one magnetic run in fifty ended in another state."}, "notes": ["A learned potential took the relaxation's first steps, and DFT finished it. No distortion of lower symmetry was looked for, except any that an order of spins or orbitals brings, so the crystal may be unstable against one.", "The values with spin–orbit coupling rest on a further run, with no atom moved. All the others leave it out.", "The hull is built from a list of measured and predicted phases of these elements, in the same method. Most of those were relaxed by a learned potential and then loosely by DFT, which in a few left the potential's cell as it was.", "In our tests the cohesive energies of 22 transition metals missed by 0.4 eV per atom on average, and a compound carries its elements' errors in proportion.", "A label such as Te1 counts that element's sites, in the structure's order.", "Our list of phases has no other structure of this formula, so none was compared.", "r²SCAN+rVV10 puts Cu's and Ag's filled d levels too high, so such a compound's gap is typically 0.6 to 1.1 eV too narrow, and can close.", "With spin–orbit coupling a gap in r²SCAN+rVV10 is usually too narrow, so it needn't be nearer the real one than the gap without."], "values": {"formation_energy_eV_per_atom": -1.134, "energy_above_hull_meV_per_atom": 30, "cohesive_energy_eV_per_atom": 3.92, "band_gap_eV": 0.84, "gap_is_direct": false, "least_direct_gap_eV": 0.94, "density_g_per_cm3": 6.3, "volume_Å3_per_atom": 28.7, "magnetic_order": "none", "formation_energy_with_spin_orbit_eV_per_atom": -1.127, "band_gap_with_spin_orbit_eV": 0.64, "least_direct_gap_with_spin_orbit_eV": 0.8, "dimensions_of_bonding": 3, "is_polar": false, "nearest_neighbours_Å": {"Ag–Te": 2.8, "Mg–Te": 2.89, "La–Te": 3.23}, "neighbours": {"Ag": "4 Te (1 at 2.80, 2 at 2.85 and 1 at 2.93 Å), 2 Ag at 2.82 Å and 1 La at 3.53 Å [AgTe₄, with angles of 97, 99, 108 and 122°]", "La": "7 Te at 3.23 to 3.54 Å and 1 Ag at 3.53 Å", "Mg": "6 Te at 2.89 to 3.04 Å [MgTe₆ octahedron, angles 86 to 98°]", "Te1": "1 Ag at 2.80 Å, 2 Mg at 3.02 Å and 3 La (2 at 3.27 and 1 at 3.54 Å)", "Te2": "3 Mg (1 at 2.89 and 2 at 2.95 Å) and 2 La at 3.23 Å", "Te3": "3 Ag (2 at 2.85 and 1 at 2.93 Å), 1 Mg at 3.04 Å and 2 La at 3.33 Å"}, "shortest_distances_of_other_pairs_Å": {"Ag–Mg": 3.63}, "lowest_mixture_of_other_formulas": [{"formula": "LaTe2", "space_group": "P4bm", "share_of_atoms": 0.5, "formation_energy_eV_per_atom": -1.642, "structure_is_from": "the Materials Project"}, {"formula": "MgTe", "space_group": "P6_3mc", "share_of_atoms": 0.333, "formation_energy_eV_per_atom": -1.029, "structure_is_from": "the Materials Project"}, {"formula": "Ag", "share_of_atoms": 0.167}], "energy_above_that_mixture_meV_per_atom": 30}, "structure": {"cell": {"a": 8.471, "b": 4.33, "c": 9.652, "beta": 103.38}, "sites": [["Ag", "2e", 0.0807, 0.25, 0.0793], ["La", "2e", 0.1935, 0.25, 0.749], ["Mg", "2e", 0.6661, 0.25, 0.6583], ["Te", "2e", 0.0952, 0.25, 0.3721], ["Te", "2e", 0.5727, 0.25, 0.3503], ["Te", "2e", 0.726, 0.25, 0.9812]], "relaxed_in": "r²SCAN+rVV10", "before_relaxation": {"source": "a calculated one from the Alexandria database", "space_group": "P2_1/m", "cell": {"a": 8.526, "b": 4.354, "c": 9.732, "beta": 103.02}, "sites": [["Ag", "2e", 0.0823, 0.25, 0.0827], ["La", "2e", 0.1906, 0.25, 0.7493], ["Mg", "2e", 0.6652, 0.25, 0.6589], ["Te", "2e", 0.0945, 0.25, 0.3745], ["Te", "2e", 0.5757, 0.25, 0.3515], ["Te", "2e", 0.7266, 0.25, 0.9828]]}}, "notes_on_the_results": {"notes": ["Through its 4 Te, Ag shares edges with 2 Ag, 3 La and 2 Mg, and corners with 2 Ag (Ag–Te–Ag 99°), 3 La and 1 Mg. Through its 7 Te, La shares faces with 2 La, edges with 3 Ag, 2 La and 4 Mg, and corners with 3 Ag and 6 Mg. Through its 6 Te, Mg shares edges with 2 Ag, 4 La and 4 Mg, and corners with 1 Ag and 6 La.", "The formation energy is relative to fcc Ag, double hcp La, hcp Mg and trigonal Te.", "No moments survive from a start with parallel spins.", "The band gap is indirect, from Γ to the zone-boundary point k = (0, 0, 0.5). The least direct gap lies at a point near k = (0, 0, 0.24). Here k is in the reciprocal axes of the conventional cell."]}, "run_times": {"relaxation_and_ground_state": ["The learned potential PET-MAD, first guess at the structure, which DFT may not use (12 atoms): 9 s on 4 vCPUs (Intel Xeon).", "r²SCAN+rVV10 single point, 2 runs (12 atoms): 19 s (36 k-points) and 26 s (30 k-points, spin-polarised) on 4 vCPUs (AMD EPYC).", "r²SCAN+rVV10 single point, 2 runs (12 atoms): 11 s (144 k-points) and 11 s (120 k-points) on 16 vCPUs (AMD EPYC).", "r²SCAN+rVV10 relaxation, 2 runs (12 atoms): 10 s (30 k-points, 5 steps) and 15 s (60 k-points, 4 steps) on 16 vCPUs (AMD EPYC).", "r²SCAN+rVV10 single point with band energies, 3 runs (12 atoms, 72 k-points): from 6 s (bands at 20 k-points) to 18 s (bands at 136 k-points) on 16 vCPUs (AMD EPYC), summing to 32 s.", "r²SCAN+rVV10+SOC single point with band energies, 2 runs (12 atoms, 36 k-points): 17 s (with a search for the band edges over many further k-points) and 19 s (bands at 15 k-points) on 16 vCPUs (AMD EPYC).", "Together these used 34 vCPU-minutes."]}}